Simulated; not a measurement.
{"formula": "C17H16AgClN2", "space_group": "P-1", "property": "orbital make-up of the electronic states", "method": {"name": "r²SCAN+rVV10, with Löwdin's projections of the states", "program": "our DFT code", "known_error": "In our tests on 61 crystals, our DFT code and VASP agreed within 0.05 eV on a centre and 1 point on a share nine times in ten, but another choice of orbitals often changes a share by 10 to 60% of itself, and typically moves a centre by 0.1 eV, or by 0.3 for an early metal's d and 0.7 for a metal's p."}, "notes": ["Our DFT code projects the states on free atoms' orbitals, made orthogonal by Löwdin's method, and our own script averages over energy, so counts and shares are approximate.", "A shell's centre is the mean energy of the middle 80% of its filled states, over all its element's atoms, and its marks are the means around their 10% and 90% points. Its count includes its share of the bonds, so a formally empty shell has one too.", "Energies are from the valence-band top, and states are counted down to −12 eV. A shell may have gaps between its marks, so its centre is a mean and needn't be a level. Weight in a distant band can pull a mark far out, and the centre too.", "The shares of the highest filled and the lowest empty state are means over any states that are degenerate with them. Those within 0.3 eV can differ, since a flatter band nearby can outweigh that state.", "The rest of the states lies in shells that aren't named, such as most elements' outer s, or in no orbital, as between the atoms. Most metals' empty p shells aren't projected on, so their neighbours' counts and shares take in part of that weight.", "The remaining notes are on the crystal's structure and ground state.", "r²SCAN+rVV10 puts Cu's and Ag's filled d levels too high, so such a compound's gap is typically 0.6 to 1.1 eV too narrow, and can close."], "caution": "Some of these results are doubtful; see the notes after them.", "structure": {"cell": {"a": 7.959, "b": 9.833, "c": 10.104, "alpha": 89.79, "beta": 69.09, "gamma": 86.29}, "sites": [["Ag", "2i", 0.0137, 0.1911, 0.4287], ["C", "2i", 0.0866, 0.3171, 0.2553], ["C", "2i", 0.102, 0.4713, 0.6365], ["C", "2i", 0.1224, 0.5015, 0.1162], ["C", "2i", 0.1961, 0.9011, 0.8353], ["C", "2i", 0.1941, 0.8508, 0.9646], ["C", "2i", 0.2356, 0.3986, 0.0383], ["C", "2i", 0.2764, 0.4406, 0.6607], ["C", "2i", 0.3101, 0.1546, 0.0828], ["C", "2i", 0.3482, 0.3064, 0.652], ["C", "2i", 0.359, 0.9282, 0.7304], ["C", "2i", 0.3708, 0.5464, 0.6852], ["C", "2i", 0.3544, 0.8294, 0.9898], ["C", "2i", 0.3915, 0.6158, 0.3098], ["C", "2i", 0.4637, 0.4817, 0.2998], ["C", "2i", 0.4824, 0.1408, 0.1134], ["C", "2i", 0.481, 0.0923, 0.2439], ["C", "2i", 0.4853, 0.7216, 0.3339], ["N", "2i", 0.0337, 0.45, 0.2481], ["N", "2i", 0.2106, 0.2873, 0.1248], ["H", "2i", 0.0464, 0.3762, 0.6215], ["H", "2i", 0.072, 0.9214, 0.8155], ["H", "2i", 0.0969, 0.6049, 0.0895], ["H", "2i", 0.0669, 0.8333, 0.0482], ["H", "2i", 0.1253, 0.5321, 0.5417], ["H", "2i", 0.2206, 0.0777, 0.1403], ["H", "2i", 0.2731, 0.2244, 0.6341], ["H", "2i", 0.2626, 0.6392, 0.298], ["H", "2i", 0.33, 0.3949, 0.9307], ["H", "2i", 0.3156, 0.651, 0.6914], ["H", "2i", 0.3381, 0.1398, 0.9696], ["H", "2i", 0.3593, 0.9675, 0.6298], ["H", "2i", 0.3512, 0.7947, 0.0928], ["H", "2i", 0.3539, 0.0674, 0.3238], ["H", "2i", 0.3906, 0.3986, 0.282], ["H", "2i", 0.428, 0.8256, 0.3408], ["Cl", "2i", 0.0516, 0.8986, 0.3405]], "relaxed_in": "r²SCAN+rVV10", "starting_structure": "a measured one from the Crystallography Open Database"}, "values": {"filled_shells": {"Ag 4d": {"electrons_per_atom": 9.8, "centre_eV": -2.26, "lower_mark_eV": -3.8, "upper_mark_eV": -0.7}, "C 2p": {"electrons_per_atom": 2.9, "centre_eV": -4.76, "lower_mark_eV": -9.3, "upper_mark_eV": -1.1}, "N 2p": {"electrons_per_atom": 3.0, "centre_eV": -5.93, "lower_mark_eV": -10.4, "upper_mark_eV": -1.8}, "H 1s": {"electrons_per_atom": 0.7, "centre_eV": -5.84, "lower_mark_eV": -9.6, "upper_mark_eV": -3.1}, "Cl 3p": {"electrons_per_atom": 5.7, "centre_eV": -1.74, "lower_mark_eV": -3.5, "upper_mark_eV": -0.5}}, "shares_within_0.3_eV_of_the_valence_band_top_percent": {"Ag 4d": 34, "Cl 3p": 31, "C 2p": 16, "N 2p": 1, "the rest": 17}, "shares_within_0.3_eV_of_the_conduction_band_bottom_percent": {"C 2p": 78, "N 2p": 5, "H 1s": 3, "the rest": 14}, "shares_of_the_highest_filled_state_percent": {"Ag 4d": 34, "Cl 3p": 32, "C 2p": 16, "N 2p": 1, "the rest": 17}, "shares_of_the_lowest_empty_state_percent": {"C 2p": 74, "N 2p": 7, "H 1s": 4, "the rest": 16}}, "ground_state": {"method": "r²SCAN+rVV10", "program": "our DFT code", "energy_above_hull_meV_per_atom": 200, "magnetic_order": "none"}, "notes_on_the_results": {"notes": ["What a shell has below the lowest energy that is counted, as in the 2s bands of N, O and F, is left out, so its count can be short. That limit may run through a band here, so the marks and centres of N 2p may depend on it.", "The remaining notes are on the crystal's structure and ground state.", "Its volume ends 7% smaller than in the measured structure from which it began. The calculation leaves out thermal and zero-point expansion."]}, "run_times": {"this_property": ["Our DFT code, r²SCAN+rVV10 single point with density of states (74 atoms, 36 k-points, 288-point k-mesh for the density of states): 5.6 min on 16 vCPUs (Intel Xeon)."]}}